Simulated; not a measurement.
{"formula": "Mg2Ga7Al2", "space_group": "P-1", "property": "orbital make-up of the electronic states", "method": {"name": "r²SCAN, with Löwdin's projections of the states", "program": "our DFT code", "known_error": "In our tests on 61 crystals, our DFT code and VASP agreed within 0.05 eV on a centre and 1 point on a share nine times in ten, but another choice of orbitals often changes a share by 10 to 60% of itself, and typically moves a centre by 0.1 eV, or by 0.3 for an early metal's d and 0.7 for a metal's p."}, "notes": ["Our DFT code projects the states on free atoms' orbitals, made orthogonal by Löwdin's method, and our own script averages over energy, so counts and shares are approximate.", "A shell's centre is the mean energy of the middle 80% of its filled states, over all its element's atoms, and its marks are the means around their 10% and 90% points. Its count includes its share of the bonds, so a formally empty shell has one too.", "Energies are from the Fermi level, and states are counted down to −17 eV. A shell may have gaps between its marks, so its centre is a mean and needn't be a level. Weight in a distant band can pull a mark far out, and the centre too.", "Densities of states are of both spins, and are converged to about 5%, except beside narrow peaks and in dips. Those at the Fermi level are averaged over about 0.1 eV, so beside a steep edge they take in its tail.", "The rest of the states lies in shells that aren't named, such as most elements' outer s, or in no orbital, as between the atoms. Most metals' empty p shells aren't projected on, so their neighbours' counts and shares take in part of that weight."], "caution": "The crystal's structure or ground state is in some doubt; see the notes after the results.", "values": {"filled_shells": {"Ga 4s": {"electrons_per_atom": 1.2, "centre_eV": -6.12, "lower_mark_eV": -10.0, "upper_mark_eV": -1.4}, "Ga 4p": {"electrons_per_atom": 2.2, "centre_eV": -3.68, "lower_mark_eV": -8.4, "upper_mark_eV": -0.7}, "Al 3p": {"electrons_per_atom": 2.0, "centre_eV": -4.44, "lower_mark_eV": -9.1, "upper_mark_eV": -1.0}}, "states_at_the_fermi_level_per_eV_per_atom": 0.35, "mean_states_per_eV_per_atom_in_ranges_from_the_fermi_level": {"−1.5 to 0 eV": 0.34, "−0.3 to 0 eV": 0.35, "0 to 0.3 eV": 0.33, "0 to 1.5 eV": 0.36}, "shares_at_the_fermi_level_percent": {"Ga 4p": 55, "Ga 4s": 19, "Al 3p": 10, "the rest": 16}, "states_at_the_fermi_level_per_eV_per_atom_of_its_element": {"Ga 4s": 0.11, "Ga 4p": 0.31, "Al 3p": 0.2}}, "structure": {"cell": {"a": 5.105, "b": 6.978, "c": 6.59, "alpha": 95.5, "beta": 67.08, "gamma": 80.1}, "sites": [["Mg", "2i", 0.3407, 0.1682, 0.1966], ["Ga", "1a", 0, 0, 0], ["Ga", "2i", 0.2207, 0.9402, 0.5602], ["Ga", "2i", 0.2285, 0.5992, 0.9784], ["Ga", "2i", 0.2624, 0.5697, 0.3761], ["Al", "2i", 0.253, 0.3161, 0.657]], "relaxed_in": "r²SCAN", "starting_structure": "a calculated one from the Alexandria database"}, "ground_state": {"method": "r²SCAN", "program": "our DFT code", "energy_above_hull_meV_per_atom": 121, "magnetic_order": "none"}, "notes_on_the_results": {"notes": ["Within 1.5 eV of the Fermi level the density of states, per eV and atom and averaged over about 0.1 eV, is highest (0.40) at the upper end of that range. Within 1.5 eV of the Fermi level it is lowest (0.30) at −0.35 eV.", "The remaining notes are on the crystal's structure and ground state.", "The crystal's relaxation moved far from the starting structure.", "Started from a learned potential's guess instead, DFT relaxes the crystal into another form, with space group P-1 and 18.54 Å³ per atom, which is 15 meV per atom lower, and which the energy above the hull doesn't count."]}, "run_times": {"this_property": ["Our DFT code, r²SCAN single point with density of states (11 atoms, 288 k-points, 1,540-point k-mesh for the density of states): 71 s on 16 vCPUs (AMD EPYC)."]}}